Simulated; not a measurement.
{"formula": "Cs2SrCdSb2", "space_group": "Pmc2_1", "property": "Bader charges", "method": {"name": "r²SCAN+rVV10, with Bader's analysis of the density", "program": "our DFT code", "known_error": "In our tests on over 100 crystals, our DFT code's and VASP's mean charges of an element differed by 0.01 e in the median, and by about 0.3 e at most, in perchlorates, where our DFT code's match a calculation with all the electrons."}, "notes": ["Sites are numbered by element in the order of the structure's list, and are given only where an element's atoms differ by 0.05 e or more.", "A Bader charge is not an oxidation state: in a salt it's usually smaller, and in an alloy it also counts how the atoms share the space.", "Our own script averages the atoms' charges, and gives any maximum of the density on a bond between two like atoms of a non-metal or metalloid to those atoms.", "The values leave out spin–orbit coupling.", "The remaining notes are on the crystal's structure and ground state.", "Without spin–orbit coupling, a narrow gap in r²SCAN+rVV10 of a compound of Sb, Te, Hg or Tl can be too wide as well as too narrow.", "With spin–orbit coupling a gap in r²SCAN+rVV10 is usually too narrow, so it needn't be nearer the real one than the gap without."], "structure": {"cell": {"a": 5.084, "b": 10.579, "c": 8.264}, "sites": [["Cs", "2a", 0, 0.1597, 0], ["Cs", "2b", 0.5, 0.075, 0.3123], ["Sr", "2a", 0, 0.4639, 0.3233], ["Cd", "2b", 0.5, 0.3366, 0.6733], ["Sb", "2a", 0, 0.2138, 0.5735], ["Sb", "2b", 0.5, 0.3997, 0.0405]], "relaxed_in": "r²SCAN+rVV10", "starting_structure": "a calculated one, made by putting other elements into a structure from the Materials Project or the Crystallography Open Database and relaxing it with the learned potential PET-OMat"}, "values": {"mean_charges_e": {"Cs": 0.64, "Sr": 1.41, "Cd": 0.15, "Sb": -1.42}, "charges_of_unlike_sites_e": {"Cs1": 0.61, "Cs2": 0.67, "Sb1": -1.35, "Sb2": -1.49}, "mean_basin_volumes_Å3": {"Cs": 37.1, "Sr": 21.8, "Cd": 27.1, "Sb": 49.5}}, "ground_state": {"method": "r²SCAN+rVV10", "program": "our DFT code", "energy_above_hull_meV_per_atom": 1, "magnetic_order": "none"}, "run_times": {"this_property": ["Our DFT code, r²SCAN+rVV10 single point with Bader charges (12 atoms, 96 k-points): 39 s on 4 vCPUs (Intel Xeon)."]}}